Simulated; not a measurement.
{"formula": "CuAgAu4Zn2", "space_group": "R-3m", "property": "Bader charges", "method": {"name": "r²SCAN, with Bader's analysis of the density", "program": "our DFT code", "known_error": "In our tests on over 100 crystals, our DFT code's and VASP's mean charges of an element differed by 0.01 e in the median, and by about 0.3 e at most, in perchlorates, where our DFT code's match a calculation with all the electrons."}, "notes": ["Sites are numbered by element in the order of the structure's list, and are given only where an element's atoms differ by 0.05 e or more.", "A Bader charge is not an oxidation state: in a salt it's usually smaller, and in an alloy it also counts how the atoms share the space.", "Our own script averages the atoms' charges, and gives any maximum of the density on a bond between two like atoms of a non-metal or metalloid to those atoms.", "Electrons between the atoms, as in an electride, count as an atom's unless the density has a maximum there.", "The values leave out spin–orbit coupling."], "values": {"mean_charges_e": {"Cu": 0.36, "Ag": 0.18, "Au": -0.46, "Zn": 0.65}, "charges_of_unlike_sites_e": {"Au1": -0.49, "Au2": -0.43}, "mean_basin_volumes_Å3": {"Cu": 11.0, "Ag": 15.3, "Au": 19.4, "Zn": 11.4}}, "structure": {"cell": {"a": 4.453, "c": 22.109}, "sites": [["Cu", "3a", 0, 0, 0], ["Ag", "3b", 0, 0, 0.5], ["Au", "6c", 0, 0, 0.1176], ["Au", "6c", 0, 0, 0.3696], ["Zn", "6c", 0, 0, 0.2473]], "relaxed_in": "r²SCAN", "starting_structure": "a calculated one from the Alexandria database"}, "ground_state": {"method": "r²SCAN", "program": "our DFT code", "energy_above_hull_meV_per_atom": 23, "magnetic_order": "none"}, "run_times": {"this_property": ["Our DFT code, r²SCAN single point with Bader charges (8 atoms, 864 k-points): 27 s on 4 vCPUs (AMD EPYC)."]}}